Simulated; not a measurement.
{"formula": "Ce2SiS5", "space_group": "P2_1/c", "property": "band gap", "method": {"name": "HSE06, without phonons or spin–orbit coupling", "program": "dft", "known_error": "We have no test on such magnets, and in our tests on 44 magnetic insulators of 3d metals HSE06 missed the measured gap by 0.7 eV on average."}, "notes": ["The least direct gap is taken within one spin.", "Coordinates of k are in the reciprocal axes of the conventional cell.", "The remaining notes are on the crystal's structure and ground state.", "r²SCAN leaves the 4f electron of trivalent Ce at the Fermi level, which can make an insulator a metal. A partly filled 4f shell has several states in r²SCAN, and a calculation can end in one that is up to 0.1 eV per atom above the lowest.", "r²SCAN can choose the wrong magnetic order, or give one to a crystal that really has none."], "caution": "The crystal's structure or ground state is in some doubt; see the notes after the results.", "values": {"band_gap_eV": 3.2, "gap_type": "indirect", "valence_top_at": "Γ", "conduction_bottom_at": "zone-boundary point k = (0.5, 0, 0)", "least_direct_gap_eV": 3.36, "least_direct_gap_at": "zone-boundary point k = (0.5, 0, 0)"}, "measured": ["Measured: band gap 2.34 eV (monoclinic)."], "structure": {"cell": {"a": 7.574, "b": 12.602, "c": 7.874, "beta": 101.55}, "sites": [["Ce", "4e", 0.1657, 0.166, 0.1331], ["Ce", "4e", 0.2389, 0.5942, 0.0449], ["Si", "4e", 0.3295, 0.6166, 0.5966], ["S", "4e", 0.128, 0.7026, 0.6961], ["S", "4e", 0.1372, 0.1204, 0.497], ["S", "4e", 0.1745, 0.5304, 0.3871], ["S", "4e", 0.4205, 0.4979, 0.7816], ["S", "4e", 0.474, 0.2264, 0.9464]], "relaxed_in": "r²SCAN", "starting_structure": "a measured one from the Crystallography Open Database"}, "ground_state": {"method": "r²SCAN", "program": "dft", "energy_above_hull_meV_per_atom": 0, "band_gap_eV": 0.49, "magnetic_order": "ferrimagnetic", "kind_of_order_is_decided_in_this_method": false}, "notes_on_the_results": {"notes": ["Both edges belong to the majority spin.", "The remaining notes are on the crystal's structure and ground state.", "Learned potentials relaxed some other structures of this formula and put them higher, and DFT didn't calculate them, so one may still be lower.", "The magnetic order is undecided, since the lowest states are too close to rank with confidence."]}, "run_times": {"this_property": ["HSE06 single point with band energies, with its SCF unconverged, 2 runs (32 atoms, 12 k-points, bands at 8 k-points, spin-polarised): 2.3 to 4.2 min each on 32 vCPUs (AMD EPYC).", "PBEsol+U single point, with its SCF unconverged, 2 runs (32 atoms, 4 k-points, spin-polarised): 13 to 18 min each on 4 vCPUs (AMD EPYC).", "PBEsol+U single point (32 atoms, 4 k-points, spin-polarised): 13 min on 16 vCPUs (AMD EPYC).", "PBEsol+U single point (32 atoms, 4 k-points, spin-polarised): 58 s on 4 vCPUs (AMD EPYC).", "PBEsol+U search for the lowest filling of the orbitals (32 atoms, 4 k-points, spin-polarised, light settings): 3.3 min on 4 vCPUs (AMD EPYC).", "HSE06 single point with band energies (32 atoms, 12 k-points, bands at 8 k-points, spin-polarised): 3.2 h on 32 vCPUs (AMD EPYC).", "Together these used 110 vCPU-hours."]}}